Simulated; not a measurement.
{"conductor": "Cu (fcc)", "boundary": "Σ39 (111) twist boundary", "disorientation_deg": 32.2, "series": ["The resistance of grain boundaries in Cu (fcc): twist on (111)", "The resistance of the Σ39 (111) twist boundary in cubic conductors"], "method": "Landauer transmission at zero bias between two semi-infinite perfect crystals, from plane-wave PAW DFT in our DFT code, in r²SCAN, PBEsol and LAK (the meta-GGA of Lebeda, Aschebrock and Kümmel), all on one structure. The junction's potential comes from a slab of 299 atoms, with about 15 Å or more of each crystal, k-points that span 38 Å or more, a Gaussian smearing of 0.1 eV and no search for lower electronic states. Each crystal's potential comes from a bulk run of its own. The plane waves fade out smoothly around 450 eV in r²SCAN, 360 eV in PBEsol and 570 eV in LAK. The conductance per area, G, is averaged over the electrons' energies at 300 K, with the atoms at rest, and is summed over 562 inequivalent k-points in r²SCAN, which the program refined. With G₁ and G₂ the perfect crystals' ballistic conductances, the specific resistance is 1/G − (1/G₁ + 1/G₂)/2, a formula that takes the arriving electrons' directions to be randomised. 1 fΩ m² is 10⁻¹⁵ Ω m². In r²SCAN, PBEsol and LAK we left out the program's second self-consistent run, at 300 K and on refined k-points.", "structure_found_by": "The clean boundary is flat, ordered and at 0 K. 1,010 trials on interatomic potentials, ranked by the learned potential PET-MAD, proposed its forms. r²SCAN relaxed the best in a periodic bicrystal, whose boundaries are about 14 Å apart, and this is the lowest that ended soundly, or the simplest that ties with it. It was then set between two perfect crystals at r²SCAN's lattice, which were held at the offset of that bicrystal's grains, and r²SCAN relaxed the 19 Å between them again, in a slab with about 7 Å or more of each.", "tests": "On 15 ordered grain boundaries in 11 conductors, 25 Å of each crystal in the slab changed the resistance by at most 0.5%. Relaxing a region about 10 Å thicker around each of those boundaries changed its resistance by at most 2%. As a second code, SIESTA with TBtrans repeated 200 of our smaller ordered boundaries in PBEsol, on the same structures and by the same formula. Of those, 95 had a guest, and 183 were drawn at random. It gave no result on 2 more. Our DFT code's whole resistance differed from SIESTA's by a median 1.3%, and by at most 20%.", "lab_check": "This method missed its lab check. As a share of what measured polycrystals show for each boundary crossed, which is itself uncertain by up to twofold, the median resistance of clean coincidence boundaries was about 90% in Al, 20% in Cu and 20% in Ni. Against less certain measurements it was about 50% in Au and 80% in Mo. Aluminium's coherent twin resisted 9 times as much as in its one measurement, in each of two programs. Earlier studies by this method missed too, as real boundaries in bulk metals resisted more than the calculated ones.", "results": {"r²SCAN": {"specific_resistance_fOhm_m2": 0.115, "conductance_per_fOhm_m2": 0.9891, "perfect_crystal's_ballistic_conductance_per_fOhm_m2": 1.12, "percent_of_channels_reflected": 11.4, "percent_that_must_reflect_for_want_of_a_channel_at_the_same_wavevector_of_this_cell": 1.0, "program's_estimate_of_the_k_sum's_error_in_the_conductance_percent": 0.5}, "PBEsol": {"specific_resistance_fOhm_m2": 0.117, "conductance_per_fOhm_m2": 0.9861, "perfect_crystal's_ballistic_conductance_per_fOhm_m2": 1.11, "percent_of_channels_reflected": 11.5, "percent_that_must_reflect_for_want_of_a_channel_at_the_same_wavevector_of_this_cell": 1.0, "program's_estimate_of_the_k_sum's_error_in_the_conductance_percent": 0.5}, "LAK": {"specific_resistance_fOhm_m2": 0.116, "conductance_per_fOhm_m2": 0.9865, "perfect_crystal's_ballistic_conductance_per_fOhm_m2": 1.11, "percent_of_channels_reflected": 11.5, "percent_that_must_reflect_for_want_of_a_channel_at_the_same_wavevector_of_this_cell": 1.0, "program's_estimate_of_the_k_sum's_error_in_the_conductance_percent": 0.5}}, "range_across_methods_as_percent_of_their_mean": 1.8, "resistivity_that_one_such_boundary_across_a_line_every_10_nm_would_add_uOhm_cm": {"r²SCAN": 1.15, "PBEsol": 1.17, "LAK": 1.16}, "the_boundary": {"about": "In r²SCAN, for the clean boundary in the periodic bicrystal. A bond joins atoms within 3.05 Å. An atom is disturbed if its neighbours lie, as a root mean square, over a tenth of the shortest bond from their places in either grain.", "lattice_constants_A": [3.576, 3.576, 3.576], "energy_J_m2": 0.41, "excess_volume_A3_per_A2": 0.12, "repeat's_area_A2": 72.0, "the_boundary's_plane_is": "no mirror or glide plane", "disturbed_atoms_per_nm2": 36.1, "net_bonds_missing_per_nm2": 6.9, "shortest_distances_A": {"bicrystal": {"Cu–Cu": 2.34}, "bulk": {"Cu–Cu": 2.53}}}, "its_electrons": {"method": "r²SCAN", "percent_reflected_at_0.15_eV_below_the_Fermi_level_at_it_and_0.15_eV_above": [12, 11, 10], "least_and_most_Bader_charge_e": {"between_the_crystals": {"Cu": [-0.01, 0.01]}, "in_the_lower_crystal": {"Cu": 0.0}}}, "structure": {"repeat_in_the_plane_A": [[7.8948, 4.5581, 0.0], [-7.8948, 4.5581, 0.0]], "lower_crystal": {"fills_the_heights_below_A": 3.167, "vectors_A": [[0.6073, -2.4544, 0.0], [2.4292, -0.7012, 0.0], [1.0122, -1.0519, 2.0644]], "atoms_A": [["Cu", -0.911, 3.682, 6.264]]}, "atoms_between_A": [["Cu", -1.923, 4.733, 4.2], ["Cu", 0.506, 4.032, 4.2], ["Cu", 2.935, 3.331, 4.2], ["Cu", -2.53, 7.188, 4.2], ["Cu", -0.101, 6.487, 4.2], ["Cu", 2.328, 5.785, 4.2], ["Cu", 4.757, 5.084, 4.2], ["Cu", 7.186, 4.383, 4.2], ["Cu", -6.174, 3.682, 4.2], ["Cu", -3.745, 2.98, 4.2], ["Cu", -1.316, 2.279, 4.2], ["Cu", 1.113, 1.578, 4.2], ["Cu", -4.352, 5.435, 4.2], ["Cu", -0.911, 3.682, 6.263], ["Cu", -1.518, 6.135, 6.264], ["Cu", 1.518, 2.981, 6.264], ["Cu", 0.303, 7.889, 6.264], ["Cu", -0.303, 1.227, 6.264], ["Cu", 3.947, 2.279, 6.264], ["Cu", -5.769, 5.084, 6.264], ["Cu", 3.341, 4.733, 6.264], ["Cu", 2.732, 7.188, 6.264], ["Cu", -2.732, 1.928, 6.264], ["Cu", 5.769, 4.032, 6.264], ["Cu", -3.341, 4.383, 6.264], ["Cu", 0.911, 5.434, 6.265], ["Cu", -2.328, 3.331, 8.327], ["Cu", -7.186, 4.735, 8.328], ["Cu", 3.744, 6.137, 8.328], ["Cu", 6.175, 5.434, 8.328], ["Cu", -0.505, 5.083, 8.328], ["Cu", 0.101, 2.633, 8.328], ["Cu", 2.53, 1.928, 8.328], ["Cu", 4.353, 3.682, 8.328], ["Cu", -4.756, 4.033, 8.328], ["Cu", -2.936, 5.788, 8.328], ["Cu", 1.927, 4.384, 8.329], ["Cu", 1.314, 6.838, 8.329], ["Cu", -1.112, 7.538, 8.329], ["Cu", -1.93, 4.74, 10.389], ["Cu", -6.169, 3.686, 10.389], ["Cu", 4.754, 5.087, 10.389], ["Cu", 2.936, 3.318, 10.391], ["Cu", -3.74, 2.978, 10.391], ["Cu", -1.317, 2.275, 10.391], ["Cu", 1.103, 1.588, 10.392], ["Cu", 0.526, 4.038, 10.393], ["Cu", -2.524, 7.197, 10.394], ["Cu", 7.192, 4.383, 10.394], ["Cu", -0.107, 6.474, 10.396], ["Cu", 2.321, 5.799, 10.396], ["Cu", -4.35, 5.435, 10.397], ["Cu", -0.882, 3.705, 12.389], ["Cu", 3.295, 4.714, 12.408], ["Cu", 0.327, 7.837, 12.426], ["Cu", -5.806, 5.13, 12.433], ["Cu", 5.779, 4.08, 12.457], ["Cu", -3.894, 6.829, 12.46], ["Cu", -3.353, 4.351, 12.467], ["Cu", 2.768, 7.222, 12.471], ["Cu", -2.731, 1.921, 12.473], ["Cu", -0.317, 1.213, 12.478], ["Cu", -1.556, 6.146, 12.482], ["Cu", 1.531, 2.968, 12.499], ["Cu", 0.91, 5.452, 12.5], ["Cu", -1.719, 1.057, 14.592], ["Cu", -3.557, 2.839, 14.6], ["Cu", 0.732, 1.776, 14.613], ["Cu", -2.92, 5.318, 14.62], ["Cu", 1.324, 4.231, 14.621], ["Cu", 1.881, 6.666, 14.627], ["Cu", -0.475, 5.973, 14.628], ["Cu", -2.342, 7.685, 14.63], ["Cu", 3.089, 2.486, 14.643], ["Cu", -5.328, 4.529, 14.661], ["Cu", 0.083, 8.488, 14.672], ["Cu", 3.791, 4.95, 14.689], ["Cu", -1.14, 3.504, 14.708], ["Cu", -0.911, 7.38, 16.701], ["Cu", -3.934, 4.227, 16.701], ["Cu", 3.334, 6.342, 16.701], ["Cu", 2.124, 1.415, 16.702], ["Cu", -3.349, 6.682, 16.702], ["Cu", -0.307, 0.737, 16.703], ["Cu", -2.14, 2.46, 16.704], ["Cu", 5.176, 4.571, 16.705], ["Cu", 0.911, 5.625, 16.705], ["Cu", 0.312, 3.174, 16.705], ["Cu", 1.515, 8.082, 16.708], ["Cu", 2.733, 3.88, 16.708], ["Cu", -1.519, 4.936, 16.708], ["Cu", -4.353, 5.63, 18.767], ["Cu", -6.783, 4.93, 18.767], ["Cu", 6.581, 4.228, 18.768], ["Cu", -4.959, 3.178, 18.768], ["Cu", 2.327, 5.28, 18.768], ["Cu", 4.151, 3.527, 18.768], ["Cu", 4.754, 5.979, 18.768], ["Cu", -0.71, 2.126, 18.768], ["Cu", -1.925, 6.333, 18.768], ["Cu", 0.506, 7.032, 18.768], ["Cu", -2.53, 3.875, 18.769], ["Cu", -0.102, 4.578, 18.769], ["Cu", 1.722, 2.824, 18.769], ["Cu", 3.137, 2.475, 20.832], ["Cu", -2.328, 7.734, 20.832], ["Cu", 0.101, 8.436, 20.832], ["Cu", -5.365, 4.579, 20.832], ["Cu", -2.936, 5.28, 20.832], ["Cu", -0.507, 5.981, 20.832], ["Cu", 1.923, 6.683, 20.832], ["Cu", -3.543, 2.826, 20.832], ["Cu", -1.114, 3.527, 20.832], ["Cu", 1.315, 4.228, 20.832], ["Cu", 3.744, 4.929, 20.832], ["Cu", -1.721, 1.073, 20.832], ["Cu", 0.708, 1.774, 20.832]], "upper_crystal": {"fills_the_heights_above_A": 21.864, "vectors_A": [[1.8219, -1.7531, 0.0], [2.4292, 0.7012, 0.0], [1.417, -0.3506, 2.0644]], "atoms_A": [["Cu", -6.175, 7.384, 18.768]]}}, "run_times": ["r²SCAN relaxation between two leads, in our DFT code (195 atoms): 21 s on one H100.", "r²SCAN transmission in our DFT code (299 atoms): 409 s on one H100.", "PBEsol transmission in our DFT code (299 atoms): 342 s on one H100.", "LAK transmission in our DFT code (299 atoms): 628 s on one H100."]}